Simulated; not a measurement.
{"formula": "FePtAl2", "space_group": "Fm-3m", "property": "altermagnetism and spin splitting", "method": {"name": "r²SCAN", "program": "dft", "known_error": "Its classing of a given order agreed with a second analysis for all 137 antiferromagnets in our tests, so it is as sure as the calculated order and structure."}, "notes": ["The values leave out spin–orbit coupling.", "The remaining notes are on the crystal's structure and ground state.", "r²SCAN puts the magnetic metals Cr, Fe and Co too low in energy beside many of their compounds, so one that has been made can seem unstable, most of all where that element is among its competing phases.", "r²SCAN can give a metal moments that are too large, or that the real one lacks, and can choose the wrong order."], "caution": "The crystal's structure or ground state is in some doubt; see the notes after the results.", "structure": {"cell": {"a": 5.956}, "sites": [["Fe", "4a", 0, 0, 0], ["Pt", "4b", 0.5, 0.5, 0.5], ["Al", "8c", 0.25, 0.25, 0.25]], "relaxed_in": "r²SCAN", "starting_structure": "a calculated one from the Alexandria database"}, "values": {"is_altermagnet": false, "largest_spin_moment_within_a_sphere_μB": 1.76}, "ground_state": {"method": "r²SCAN", "program": "dft", "energy_above_hull_meV_per_atom": 75, "magnetic_order": "antiferromagnetic"}, "notes_on_the_results": {"notes": ["In the calculated order, spins are opposed in 2/3 of the Fe–Fe pairs at 4.21 Å and in 1/3 at 5.96 Å. The real crystal's pattern can be another.", "It isn't an altermagnet, since a translation takes one spin's atoms to the other's, which makes the two spins' bands the same at every k-point. None of the orders that were searched is one.", "The remaining notes are on the crystal's structure and ground state.", "Learned potentials relaxed some other structures of this formula and put them higher, and DFT didn't calculate them, so one may still be lower.", "In its magnetic order, a distortion strains the crystal by up to 1.7%, which is averaged out in the structure that is given."]}}